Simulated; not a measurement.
{"formula": "Y8SiTe4Se3", "space_group": "R-3m", "property": "surface energy and work function", "of": {"face": "(0 0 0 1)", "terminations": ["half a plane of Te, with 4 Y at 2.00 Å beneath it as cut", "half a plane of Te, with 4 Y at 2.00 Å beneath it as cut"]}, "method": {"name": "r²SCAN+rVV10 on a slab", "program": "dft", "known_error": "In our r²SCAN tests, work functions were 0.2 eV too low on average and up to 0.7 (37 faces of 16 crystals), and five elements' mean surface energies within 21% of measurement; compounds' are untested."}, "notes": ["The surface stress is rough: in our test on one face of a metal, it went from 0.8 to 1.9 N/m with the mesh and the thickness.", "The cut leaves half of one plane on each side, and a face that ends in a whole plane can have very different values.", "The cut breaks 19.9 Y–Te (3.10 to 3.19 Å) bonds per nm², for the two new faces together.", "The slab's two sides end in the same planes, but their atoms may lie differently, so its energy and stress are their means, and any pair of numbers has one for each.", "The slab is bare and stoichiometric. A learned potential (PET-OMat) chose its cut and starting positions, from which r²SCAN+rVV10 relaxed it, with its middle held. A reconstruction may have been missed, and no other thickness was tried.", "The values leave out spin–orbit coupling."], "structure": {"cell": {"a": 8.347, "c": 21.091}, "sites": [["Y", "6c", 0, 0, 0.2608], ["Y", "18h", 0.1615, 0.8385, 0.0719], ["Si", "3a", 0, 0, 0], ["Te", "3b", 0, 0, 0.5], ["Te", "9d", 0.5, 0, 0.5], ["Se", "9e", 0.5, 0, 0]], "relaxed_in": "r²SCAN+rVV10", "starting_structure": "a calculated one from the Alexandria database", "slab": {"atoms": 32, "thickness_A": 14.1, "surface_cell": {"a": 8.35, "b": 8.35, "gamma": 120.0}}}, "values": {"mean_surface_energy_J_per_m2": 1.13, "work_function_eV": [4.55, 4.57], "mean_tensile_surface_stress_averaged_over_directions_N_per_m": 1.1, "outer_atoms_move_out_from_slab_middle_A": [{"Te": -0.01}, {"Te": -0.04}]}, "ground_state": {"method": "r²SCAN+rVV10", "program": "dft", "energy_above_hull_meV_per_atom": 12, "magnetic_order": "none"}, "notes_on_the_results": {"notes": ["Another cut of this face gives 1.34 J/m², as the mean of its two sides."]}, "run_times": {"this_property": ["The learned potential PET-OMat, first guess at the structure, which DFT may not use (16 atoms): 8 s on 4 vCPUs (AMD EPYC).", "The learned potential PET-OMat, screening and relaxations of candidate slabs, 3 runs (at most 112 atoms): from 38 s (1 face) to 3.9 min (13 faces) on 16 vCPUs (AMD EPYC), summing to 5.3 min.", "r²SCAN+rVV10 relaxation in a fixed cell, 5 runs (32 atoms, 25 k-points, cell with vacuum): from 49 s (4 steps) to 3.0 min (6 steps) on 16 vCPUs (Intel Xeon), summing to 7.9 min.", "r²SCAN+rVV10 single point, 8 runs: from 41 s (16 atoms, 490 k-points) to 1.9 min (16 atoms, 539 k-points) on 16 vCPUs (Intel Xeon), summing to 11 min.", "Together these used 6.4 vCPU-hours.", "These runs were for 5 cuts of its faces together."]}}